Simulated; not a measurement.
{"step": "C2H6* → 2 CH3*", "face": "CoSi₂(111)", "about": "Part of a network of reactions for the thermal atomic layer deposition of CoSi2 on itself. The slab was cut from the crystal at rev-vdW-DF2's lattice (a = 5.349 Å), and is 10.7 Å thick, with its lowest 50% of atoms held and Si outermost. In rev-vdW-DF2 it had the lowest surface energy of 18 endings of 9 low-index faces that aren't polar, each in its smallest cell, at chemical potentials midway between those of the film's equilibria with its two neighbouring solids. In rev-vdW-DF2's tests of this slab with Cl, CO and an adatom, a finer k-mesh than the energies' moved an energy of adsorption by up to 0.02 eV (1.6%), a wider cell (where the site was the same) by 0.01 eV (1.2%), and more held layers by 0.09 eV (7.5%), where the percentages are of those energies' mean size.", "method": "Plane-wave PAW DFT in our DFT code. rev-vdW-DF2 made the structures and vibrations, from starts that learned potentials proposed, and r²SCAN+rVV10, optB88-vdW and RPBE are single points on those structures. optB88-vdW is close kin to rev-vdW-DF2, so their agreement shows little, and RPBE has no dispersion, so it binds large fragments too weakly. A star marks what is adsorbed. Each fragment is alone in its cell on a clean face, where a film that grows is crowded and rough. Energies are electronic, with no zero-point energy unless they say so. The slab is Co36Si72, with its lowest 54 atoms held, in a cell of 1.12 nm² by 27.5 Å, with a dipole correction. Its k-mesh is 2×2 shifted for structures and 3×3 shifted for energies, which are extrapolated from a Gaussian smearing of 0.2 eV. Each energy had a search for lower electronic states. rev-vdW-DF2's also tested for a magnet, and the other methods have spin only where it found one. Wavenumbers are with the slab held still, so by the reduced mass the stretch of a bond to one of its atoms is too low, by up to about half where that atom is much the lighter. Reactants and products are each at their lowest found, and apart, from runs that aren't among those timed here. Free molecules and solids were relaxed in rev-vdW-DF2 too, in cells and meshes of their own, and each method has one cutoff for them and the slab. Atoms count as bonded within 1.22 times the sum of their covalent radii plus 0.1 Å, and hollows of different stacking aren't told apart.", "search": "The learned potential PET-MAD began 18 scans and 40 guesses with the bonds half made, and refined the lowest, which it also tried at 24 other places. Another learned potential climbed from 32 copies of the lowest tops. DFT tried 2 of the lowest paths, and a lower one may exist. Moves between sites and conformers are taken to be faster than the step. One calculator jumped between all these structures, which is the likely cause of any warning on its trajectory's energy.", "known_errors": ["Against 15 barriers of small molecules on Ru, Rh, Ir and NiAl, derived from measurements (three are those of functionals that match molecular beams, one of them RPBE), the mean absolute error was 0.41 eV (46% of the mean size) in rev-vdW-DF2, 0.50 (55%) in r²SCAN+rVV10, 0.35 (39%) in optB88-vdW and 0.16 (18%) in RPBE. On average rev-vdW-DF2 put the 7 from the gas 0.56 eV (77%) too low, the 5 splittings on the surface 0.29 eV (31%) too low and the 3 recombinations 0.28 eV (22%) too high. In rev-vdW-DF2, 29 differences between them of over 0.2 eV (0.87 on average) were 58% off, and 86% had the right sign. So rev-vdW-DF2 missed our pass mark (0.2 eV and 25%, with differences under 50% off and 85% right in sign). RPBE met it. Trends between faces are barely tested. No measured case had a halogen, a precursor or a large ligand, or was on Mo or a silicide.", "A random 162 steps were searched again on PET-MAD alone, about three times as hard and from another seed. In rev-vdW-DF2 its top was over 0.1 eV lower (about 14% of a typical barrier) in 24, and that much higher in 11. Only 10 of the lower ones were converged saddles that lead to the products, and those were at most 0.5 eV lower.", "As a test of the program alone, VASP made r²SCAN+rVV10 single points on the same structures for 1099 steps of smaller fragments without spin. Its barriers differed from our DFT code's by a mean 0.004 eV (0.6% of their mean size), and by at most 0.03."], "outcome": "On the lowest proposed path DFT couldn't converge this step's saddle, so the barrier is only an estimate, which may be too high or too low. The top is no stationary point: DFT relaxed it with its reacting coordinates held where PET-MAD's path was highest, and with springs on any other bond within the adsorbate that was about to part. ", "reaction_energy_eV": {"rev-vdW-DF2": -0.29, "r²SCAN+rVV10": -0.58, "optB88-vdW": -0.27, "RPBE": 0.02, "range": "0.60 eV, 207% of their mean size (0.31 eV without RPBE)", "signs": "too near zero to tell"}, "in_rev-vdW-DF2": {"apart": {"C2H6*": "no bond to the slab", "CH3*": "C to 1 Si"}, "at_the_top": {"bonds_to_the_slab_Å": {"C1–Si(s)": [2.17]}, "own_bonds_Å": {"C1–H2": 1.09, "C1–H3": 1.09, "C1–H4": 1.09, "C5–H6": 1.09, "C5–H7": 1.09, "C5–H8": 1.09}, "bader_charge_e": -0.07, "bader_charges_e": {"C1": -0.37, "H2": 0.07, "H3": 0.07, "H4": 0.07, "C5": -0.07, "H6": 0.05, "H7": 0.05, "H8": 0.05}, "work_function_eV": {"clean": 5.15, "with_it": 4.4}, "largest_move_of_a_slab_atom_Å": 0.04}}, "notes": ["In RPBE the reactant lies above the free molecule at this structure, so that method's rates here mean little.", "No barrier was sought between the gas and its adsorbed state."], "run_times": ["a search for a fragment's poses with the learned potential PET-MAD (116 atoms): 254 s on 16 vCPUs (AMD EPYC).", "a search for a step's saddles with the learned potential PET-MAD (116 atoms): 3,166 s on 16 vCPUs (AMD EPYC).", "rev-vdW-DF2 search for a saddle and its ends in our DFT code, with the learned potential PET-MAD choosing the steps, 2 runs (116 atoms): 262 to 6,588 s each on 16 vCPUs (AMD EPYC).", "rev-vdW-DF2 relaxation of a slab in our DFT code (108 atoms): 32 s on 16 vCPUs (AMD EPYC).", "rev-vdW-DF2 single point on a slab in our DFT code, with a search for lower electronic states, 3 runs (108 to 116 atoms): 19 to 378 s each on 16 vCPUs (AMD EPYC).", "r²SCAN+rVV10 single point on a slab in our DFT code, with a search for lower electronic states, 2 runs (108 to 116 atoms): 115 to 141 s each on 16 vCPUs (AMD EPYC).", "optB88-vdW single point on a slab in our DFT code, with a search for lower electronic states, 2 runs (108 to 116 atoms): 45 to 69 s each on 16 vCPUs (AMD EPYC).", "RPBE single point on a slab in our DFT code, with a search for lower electronic states, 2 runs (108 to 116 atoms): 34 to 55 s each on 16 vCPUs (AMD EPYC).", "searches for saddles and their ends with a learned potential, and not DFT (116 atoms): 15 s on one shared H100.", "rev-vdW-DF2 force constants of an adsorbate by finite differences in our DFT code, 2 runs (116 atoms): 521 to 579 s each on 16 vCPUs (AMD EPYC)."]}